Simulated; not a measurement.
{"formula": "Y4Ag3Sn", "space_group": "I4/mmm", "property": "Bader charges", "method": {"name": "r²SCAN, with Bader's analysis of the density", "program": "our DFT code", "known_error": "In our tests on over 100 crystals, our DFT code's and VASP's mean charges of an element differed by 0.01 e in the median, and by about 0.3 e at most, in perchlorates, where our DFT code's match a calculation with all the electrons."}, "notes": ["Sites are numbered by element in the order of the structure's list, and are given only where an element's atoms differ by 0.05 e or more.", "A Bader charge is not an oxidation state: in a salt it's usually smaller, and in an alloy it also counts how the atoms share the space.", "Our own script averages the atoms' charges, and gives any maximum of the density on a bond between two like atoms of a non-metal or metalloid to those atoms.", "Electrons between the atoms, as in an electride, count as an atom's unless the density has a maximum there.", "The values leave out spin–orbit coupling."], "values": {"mean_charges_e": {"Y": 1.59, "Ag": -1.51, "Sn": -1.81}, "charges_of_unlike_sites_e": {"Ag1": -1.32, "Ag2": -1.61}, "mean_basin_volumes_Å3": {"Y": 17.3, "Ag": 30.3, "Sn": 37.0}}, "structure": {"cell": {"a": 5.161, "c": 14.801}, "sites": [["Y", "8g", 0, 0.5, 0.1291], ["Ag", "2a", 0, 0, 0], ["Ag", "4e", 0, 0, 0.2443], ["Sn", "2b", 0, 0, 0.5]], "relaxed_in": "r²SCAN", "starting_structure": "a calculated one from the Alexandria database"}, "ground_state": {"method": "r²SCAN", "program": "our DFT code", "energy_above_hull_meV_per_atom": 47, "magnetic_order": "none"}, "run_times": {"this_property": ["Our DFT code, r²SCAN single point with Bader charges (8 atoms, 512 k-points): 21 s on 4 vCPUs (AMD EPYC)."]}}